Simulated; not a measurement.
{"formula": "V3BO6", "space_group": "Pnma", "property": "refractive index and optical absorption", "method": {"name": "r²SCAN+U by independent particles, moved to HSE06's gap, without excitons, local fields, phonons or spin–orbit coupling", "program": "dft", "known_error": "We have no test on magnets, and in our tests on 54 other crystals with direct gaps over 1.2 eV, it missed the refractive index measured below the gap by 3% on average."}, "notes": ["HSE06 can hold up moments and open a false gap in a compound that is really a metal, as many with one d electron or a mixed valence are.", "The onsets share the error of HSE06's gap. In our tests on seven magnetic oxides of Ti or V, HSE06's gap was 0.9 to 2.2 eV wider than the measured one.", "Coordinates of k are in the reciprocal axes of the conventional cell.", "The remaining notes are on the crystal's structure and ground state.", "In our tests on oxides, the gap in r²SCAN with a U missed measured ones by 0.5 eV on average, and was about as often too wide as too narrow.", "r²SCAN+U can choose the wrong magnetic order, or give one to a crystal that really has none."], "caution": "Some of these results are doubtful; see the notes after them.", "values": {"refractive_index_at_long_wavelengths": 2.19, "electronic_permittivity": 4.82, "refractive_index_at_589_nm": 2.41, "refractive_index_at_589_nm_by_polarisation": {"along a": 2.37, "along b": 2.59, "along c": 2.27}, "birefringence_at_long_wavelengths": 0.113, "birefringence_at_589_nm": 0.315, "abbe_number": null, "onset_of_direct_absorption_at_1_per_μm_eV": 2.28, "onset_above_band_gap_eV": 0.15, "onset_of_direct_absorption_at_10_per_μm_eV": 2.55, "direct_absorption_at_589_nm_per_μm": 0, "efficiency_of_an_ideal_solar_cell_0.5_μm_thick_by_direct_absorption_percent": 16.8}, "structure": {"cell": {"a": 10.179, "b": 8.575, "c": 4.427}, "sites": [["V", "4c", 0.0913, 0.25, 0.0347], ["V", "8d", 0.1295, 0.5693, 0.526], ["B", "4c", 0.2786, 0.25, 0.5952], ["O", "4c", 0.2752, 0.25, 0.273], ["O", "4c", 0.4128, 0.25, 0.7316], ["O", "8d", 0.0311, 0.0828, 0.2696], ["O", "8d", 0.2126, 0.1104, 0.7384]], "relaxed_in": "r²SCAN+U (U = 1 eV on V)", "starting_structure": "a calculated one from the Materials Project"}, "ground_state": {"method": "r²SCAN+U", "program": "dft", "energy_above_hull_meV_per_atom": 0, "magnetic_order": "ferromagnetic"}, "notes_on_the_results": {"notes": ["Every transition is moved up by 1.50 eV, which makes the least direct gap 2.14 eV, as in HSE06. That is also its band gap.", "The transition across r²SCAN+U's least direct gap, at a point near k = (0, 0, 0.33), is forbidden or nearly so: its Kane energy 2|p|²/m is under 0.01 eV. No transition at that point up to 3.0 eV higher has a mean Kane energy of 1 eV.", "Some polarisation reaches 1 per μm at 2.19 eV, and at 2.46 eV all of them do, a spread of 0.26 eV. By axis, it is first reached at 2.46 eV along a, 2.19 eV along b and 2.38 eV along c.", "Up to 9 eV, the mean ε₂, smoothed by 0.1 eV, has peaks of 2.7 at 3.4 eV and 2.5 at 5.4 eV.", "The mean index rises by 0.1494 from 656 to 486 nm, for an Abbe number of 9.5, which doesn't count, since the crystal absorbs at or near those wavelengths.", "Sunlight (AM1.5G) offers 11.8 mA/cm² above the band gap of 2.14 eV, of which a film 500 nm thick on a mirror, with no reflection at its front, absorbs 10.0. With only the radiative loss of a perfect absorber with that gap, a film's efficiency would be 16.8%. That is as uncertain as the absorption near the edge.", "The shift exceeds the gap that it corrects, so the strength of the absorption near the edge is uncertain. Where that absorption is strong, the index is uncertain too, even at long wavelengths. In a magnet one shift for all transitions is crude, and those within an ion's own shell, which colour many such crystals, are missing.", "The remaining notes are on the crystal's structure and ground state.", "The gap depends on the magnetic order: on the k-points of the final runs in r²SCAN+U, an order with opposed spins at +2.4 meV per V has a gap about 0.4 eV wider than the given order's."]}, "run_times": {"this_property": ["HSE06 single point with band energies (40 atoms, 30 k-points, bands at 9 k-points, spin-polarised): 1.7 min on 32 vCPUs (AMD EPYC).", "r²SCAN+U single point with independent-particle optics (40 atoms, 108 k-points, 323 bands, k·p interpolation between the k-points, spin-polarised): 2.5 min on 16 vCPUs (AMD EPYC).", "r²SCAN+U single point with independent-particle optics (40 atoms, 108 k-points, 1 k-point for the optics, 108 empty bands, spin-polarised): 2.0 min on 16 vCPUs (AMD EPYC).", "Together these used 2.1 vCPU-hours."]}}